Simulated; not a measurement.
{"formula": "CaAl2O4", "space_group": "P2_1/c", "property": "lattice thermal conductivity", "of": {"temperature_K": 600}, "method": {"name": "the phonons' Boltzmann equation with three-phonon, four-phonon and isotope scattering, and wave-like tunnelling between branches, on forces from r²SCAN", "program": "The DFT code, phono3py 4.13 and FourPhonon 1.3, with our own scripts for the force constants", "known_error": "In our test of r²SCAN near 300 K on 7 crystals with such strongly damped phonons, it was typically a factor of 1.4 from the measured value, and mostly too low."}, "notes": ["The conductivity is a mean over directions, for the perfect lattice as it is at 0 K, whether or not that survives to this temperature.", "The force constants were fitted to the forces in 70 randomly displaced supercells, with Born charges found by perturbation theory with r²SCAN.", "The strongest bonds set the cubic forces' share, which says little of a loosely held atom.", "The carriers' medians are weighted by the heat that each mode carries, and that of the free path needn't be the product of the other two. These medians follow whichever modes still carry the heat, so more scattering can raise them.", "Branches are counted from the lowest at each wavevector.", "The phonons' mesh has 75 wavevectors, and a listed mode's share of the heat is that of all its equivalent wavevectors together. The modes nearest Γ also stand for the longer waves that the mesh misses, so their shares, and those of the lowest frequencies, depend on the mesh. The four-phonon rates are sampled at random, so the lifetime and share of a mode that is scattered mostly that way can be far off.", "Tunnelling between branches is in the conductivity, and is left out of the shares of the heat and of the medians.", "The grains' walls are taken to scatter every phonon. The values by axis within one grain have the bulk crystal's tunnelling.", "An element's sites are numbered in the order in which the structure lists them.", "Wavevectors q are in the reciprocal axes of the conventional cell.", "The remaining notes are on the crystal's structure and ground state.", "The measured crystal that matches it was made under high pressure, and may be only metastable at normal pressure.", "A real form can lie above another if it is made at high pressure or temperature. DFT can also misrank two forms, as r²SCAN puts rutile above anatase, and hcp Co above bcc.", "The gap in r²SCAN is typically 20 to 30% too narrow, by our tests."], "caution": "Some of these results are doubtful; see the notes after them.", "values": {"conductivity_W_per_m_K": 2.0, "conductivity_by_axis_W_per_m_K": {"a": 1.9, "b": 2.0, "c": 2.1}, "isotopically_pure_conductivity_W_per_m_K": 2.0, "conductivity_in_100_nm_grains_W_per_m_K": 1.9, "conductivity_by_axis_within_one_100_nm_grain_W_per_m_K": {"a": 1.7, "b": 1.9, "c": 2.0}, "frequency_below_which_heat_is_carried_in_100_nm_grains_cm-1": {"50%": 77, "90%": 551}, "percent_of_heat_by_the_lowest_three_branches_in_100_nm_grains": 52, "lattice_thermal_diffusivity_mm2_per_s": 0.67, "isochoric_heat_capacity_MJ_per_m3_K": 2.96, "heat_carriers": {"median_free_path_nm": 5.1, "median_speed_km_per_s": 3.2, "median_lifetime_ps": 1.7, "percent_of_heat_capacity_that_carries_half_the_heat": 0.57}, "frequency_below_which_heat_is_carried_cm-1": {"50%": 68, "90%": 448}, "percent_of_heat_by_frequency_cm-1": {"0 to 100": 62, "100 to 200": 12, "200 to 300": 8, "300 to 400": 6, "400 to 500": 3, "500 to 600": 1, "600 to 700": 3, "over 700": 5}, "percent_of_heat_by_branch": {"1": 22, "2": 29, "3": 6, "4": 2, "5": 2, "6": 1, "7 to 168": 38}, "modes_that_carry_the_most_heat": [{"branch": 2, "at": "q = (1/5, 0, 0)", "equivalent_wavevectors": 2, "frequency_cm-1": 37, "speed_km_per_s": 4.2, "lifetime_ps": 11, "percent_of_heat": 6.1}, {"branch": 2, "at": "q = (0, 0, 1/3)", "equivalent_wavevectors": 2, "frequency_cm-1": 45, "speed_km_per_s": 3.8, "lifetime_ps": 7.3, "percent_of_heat": 4.7}, {"branch": 2, "at": "q = (1/5, 1/5, 0)", "equivalent_wavevectors": 4, "frequency_cm-1": 48, "speed_km_per_s": 4.1, "lifetime_ps": 4.7, "percent_of_heat": 4.2}, {"branch": 1, "at": "q = (0, 1/5, 0)", "equivalent_wavevectors": 2, "frequency_cm-1": 26, "speed_km_per_s": 3.2, "lifetime_ps": 12, "percent_of_heat": 3.5}, {"branch": 1, "at": "q = (0, 0, 1/3)", "equivalent_wavevectors": 2, "frequency_cm-1": 40, "speed_km_per_s": 3.5, "lifetime_ps": 6.2, "percent_of_heat": 3.4}, {"branch": 2, "at": "q = (0, 1/5, 1/3)", "equivalent_wavevectors": 4, "frequency_cm-1": 58, "speed_km_per_s": 4.2, "lifetime_ps": 2.7, "percent_of_heat": 3.1}, {"branch": 2, "at": "q = (0, 1/5, 0)", "equivalent_wavevectors": 2, "frequency_cm-1": 33, "speed_km_per_s": 4.1, "lifetime_ps": 6.7, "percent_of_heat": 3.1}, {"branch": 1, "at": "q = (1/5, 0, 0)", "equivalent_wavevectors": 2, "frequency_cm-1": 33, "speed_km_per_s": 3.7, "lifetime_ps": 7.1, "percent_of_heat": 3.1}], "heat_capacity_weighted_anharmonic_linewidth_percent_of_frequency": 4.5, "cubic_forces_at_classical_thermal_displacements_percent_of_harmonic": 21, "four_phonon_percent_of_heat_carrying_phonons_scattering": 19, "tunnelling_percent_of_conductivity": 57}, "structure": {"cell": {"a": 7.937, "b": 8.604, "c": 10.274, "beta": 94.99}, "sites": [["Ca", "4e", 0.0008, 0.2141, 0.128], ["Ca", "4e", 0.4653, 0.2413, 0.1461], ["Al", "4e", 0.1787, 0.5559, 0.1388], ["Al", "4e", 0.2255, 0.0591, 0.3682], ["Al", "4e", 0.2934, 0.6081, 0.6162], ["Al", "4e", 0.304, 0.0976, 0.8901], ["O", "4e", 0.0212, 0.5156, 0.8301], ["O", "4e", 0.151, 0.7424, 0.0726], ["O", "4e", 0.2147, 0.0654, 0.0393], ["O", "4e", 0.23, 0.2442, 0.2921], ["O", "4e", 0.2712, 0.0777, 0.5376], ["O", "4e", 0.2844, 0.5752, 0.2974], ["O", "4e", 0.3495, 0.5665, 0.7824], ["O", "4e", 0.4886, 0.6578, 0.5612]], "relaxed_in": "r²SCAN", "starting_structure": "a measured one from the Crystallography Open Database"}, "ground_state": {"method": "r²SCAN", "program": "dft", "energy_above_hull_meV_per_atom": 10, "magnetic_order": "none"}, "notes_on_the_results": {"notes": ["The conductivity would be 13% higher without four-phonon scattering, and unchanged in the relaxation-time approximation.", "Our own correction for the longest sound waves, which phono3py's mesh samples poorly, gives 8% of the conductivity.", "Tunnelling isn't calculated again for the mean values without four-phonon scattering, with one isotope of each element and in grains, but is held at 1.1 W/(m K).", "By the fitted force constants, the lowest optical mode at Γ is 75 cm⁻¹, with 42% of its kinetic energy on Ca (37% on Ca1), 40% on O (14% on O5) and 18% on Al; and the lowest mode of the waves that double the cell, at q = (0, 0, 1/2), is 56 cm⁻¹, with 39% of its kinetic energy on O, 32% on Ca (18% on Ca1 and 15% on Ca2) and 28% on Al.", "At 600 K its phonons are strongly damped. Heat then also shifts their frequencies, which is left out, and can change the value by a third or more.", "A separate calculation of its harmonic spectrum, by frozen waves, found no imaginary mode at its own wavevectors.", "The remaining notes are on the crystal's structure and ground state.", "The crystal lies 10 meV per atom above another structure of this formula, one from the Materials Project in space group P2_1/m."]}, "run_times": {"this_property": ["Drawing of randomly displaced supercells: 10 s on 4 vCPUs (Intel Xeon).", "r²SCAN single point, 74 runs: from 11 s (168 atoms, 1 k-point) to 77 s (280 atoms, 4 k-points) on 16 vCPUs (AMD EPYC), summing to 37 min.", "r²SCAN DFPT permittivity and Born charges with their ground state (56 atoms, 18 k-points, further k-points of its own for the field's response): 51 s on 16 vCPUs (AMD EPYC).", "phono3py and FourPhonon, phonon Boltzmann transport with three-phonon scattering and randomly sampled four-phonon processes, after a fit of force constants to given forces (56 atoms, 75 three-phonon q-points): 26 min on 32 vCPUs (Intel Xeon).", "Together these used 24 vCPU-hours."]}}